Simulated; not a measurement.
{"title": "Selective deposition: Ru(tmm)(CO)₃ [tricarbonyl(trimethylenemethane)ruthenium] on a layer of the inhibitor SiMe₂(nBu)(NMe₂) [butyl(dimethylamino)dimethylsilane] on bare Ru(0001)", "layer": {"each_molecule_binds_by": "SiMe₂(nBu)(NMe₂) → SiC₈H₂₀N* + ½ H₂", "molecules_in_the_full_cell": 3, "molecules_per_nm2": 1.9, "note": "The layer is taken as given here, whether or not it would form and last at a process's temperature."}, "notation": "A star marks what is bound to the surface, and an inhibitor's group is written as its formula in square brackets.", "series": [{"series": "Selective deposition: Ru(tmm)(CO)₃ [tricarbonyl(trimethylenemethane)ruthenium] on a layer of SiMe₂(nBu)(NMe₂) [butyl(dimethylamino)dimethylsilane] on each surface", "what_changes": "the surface"}, {"series": "Selective deposition: each precursor on a layer of SiMe₂(nBu)(NMe₂) [butyl(dimethylamino)dimethylsilane] on bare Ru(0001)", "what_changes": "the precursor"}, {"series": "Selective deposition: Ru(tmm)(CO)₃ [tricarbonyl(trimethylenemethane)ruthenium] on a layer of each inhibitor on bare Ru(0001)", "what_changes": "the inhibitor"}], "method": {"slab": "The slab was cut from the bulk crystal, with 4 atomic layers. The lowest 2 are held at the bulk's places. Its pattern was then repeated in a wider cell. Learned potentials proposed the layer's packing. For this record DFT relaxed all but the 50 held atoms of the slab's 190 (Ru₁₀₀Si₃C₂₄H₆₀N₃), in a periodic cell of 13.49 by 13.49 Å at 120° (1.57 nm²) that is 30 Å high. Those atoms and that height are the full layer's.", "dft": "Plane-wave PAW DFT, with a cutoff of 540 eV (around which the plane waves fade out), a 2×2 mesh of k-points shifted from Γ by 0.5 and 0.5 of a step, Gaussian smearing of 0.2 eV and a dipole correction. Each gas is one molecule in a box, at the same cutoff. Structures were converged on r²SCAN+rVV10's own forces, to 0.05 eV/Å, or at worst 0.1, unless a doubt says otherwise, by our optimiser, in which a learned potential only chooses the next point. Each energy is then a single point with a search for lower electronic states, magnetic ones included. The values in optB88-vdW and rev-vdW-DF2 are such single points on r²SCAN+rVV10's structures, and not those methods' own minima or saddles.", "search": "The structures were proposed by the potential PET-MAD (PET-MAD-S 1.6, learned from r²SCAN without spin), with D3(BJ) added. For binding, the whole precursor was dropped on the layer from up to 30 starts, and the lowest were briefly annealed with the layer. A reaction's own start counts as bound too, unless the potential's way in to it has a hump that would hinder it. A lower start behind such a hump is noted, or listed as a reaction if it binds by over 1.8 eV. Each search's energies count from the lowest, in DFT, of a few forms of the layer alone, among them any lower one that it had itself made. These reactions were searched, unless a note says otherwise: up to three sorts with the face itself, at the roomiest places that the layer leaves, and the likeliest of a few sorts of attack on the inhibitor. For each, the precursor was lowered into the layer from up to 30 starts, held with its bonds half made, and annealed. The lowest structures were climbed to saddles, or scanned along those bonds. Where the top was low, the precursor was also drawn back out by stages, to look for a higher point on its way in. DFT then converged the best path's top and its products, but didn't follow the path between them. A saddle has a negative curvature in DFT along the reacting bonds, and may have soft unstable motions besides. Where none was reached, the top is a structure that springs held, without the springs' energy, which can lie above or below the true saddle. Where the way in has a top too, the values are for the one whose free energy at 500 K is estimated to be higher, and each rate takes whichever is higher by its own method and temperature. Where the best pose bound unusually weakly in DFT, and had disturbed the layer or bonded to it, the precursor was also dropped on the undisturbed layer, and that pose is given if it's clearly lower. A second learned potential also annealed some of the best structures, and its structure is used where DFT found that clearly lower. A lower pose or path, or another reaction altogether, may exist.", "states": "All of these are r²SCAN+rVV10's, unless a key names another method. An atom's number is its place in the cell, and a bonded neighbour is any atom within about 1.3 times the sum of the covalent radii, which at a saddle can be a mere contact. Energies count from the surface before the step, with any arriving gas far away. The dipole is the whole cell's, and is positive where its positive end is on top. The room above a site is the mean distance to the inhibitors' nearest heavy atom from points 1.5, 3 and 4.5 Å above it, each counted up to 6 Å. Positions are those of the precursor and the atoms that hold it, with the vacuum along +z.", "rates": "Rates are by transition-state theory, from each named method's energies on r²SCAN+rVV10's structures, with a value for each temperature. The spread is the range of the methods' logarithms. rev-vdW-DF2 and optB88-vdW are close kin, so their agreement shows little. Gases are ideal, with their translation, rigid rotation, symmetry number and spin. Estimated vibrations come from a rule of ours, which turns a gas's rigid motions into soft vibrations and is fitted to calculated ones, so their prefactors are only typical ones. On 919 calculated states, most of them outside that fit, it misses the free energy's thermal part by 12% on average (about 13-fold in a rate at 280 °C), and by far more with bulky ligands, so it's shifted to match a like calculated state where there is one. For a bulky precursor that is bonded or reacting on an insulator's layer, that shift instead comes from fits of ours to how tightly its structure is held, made on about 4,000 calculated states. With each face left out in turn, they miss those states' thermal part by 5% on average (about threefold in a rate at 250 °C). They're less sure in the most crowded states, and at a top that is no saddle. On a conductor's layer the same fits are used, and are less sure, since they were made on insulators. They're corrected there by half of their mean miss on the clean face, for that precursor or else for others. Every site is taken to cover 0.2 nm², to match the calculated one, to ignore its neighbours and to trap each molecule that strikes it while it's empty. Desorption follows from that by detailed balance. “At once” marks a constant over kT/h, about 10¹³ s⁻¹, where this theory fails and no spread is given. A reaction's rate is how fast an unreacted site is converted for good, if that were its only reaction. A product can fall back until its by-product leaves, or until a further step uses it up, which is assumed to take a second. Only the time that a site spends unreacted is counted, unless a reaction's note says otherwise, so a rate can exceed that step's. An H atom that splits off an arriving molecule on a metal is assumed not to return. The rate includes the wait for a molecule, so it can't exceed the collisions, and methods that all reach that limit may still differ on the barrier. Tunnelling, other conformers and a weakly bound molecule's free gliding are left out, so the spread isn't the whole error. These are single steps on an ideal face, and not rates of growth. An unbonded top on the way in has a loose molecule's estimate, plus 0.14 eV at 500 K, which is the mean excess of six such tops' own vibrations on oxides."}, "known_errors": ["This method's transition states missed our check against measurements: r²SCAN+rVV10 put 18 of 19, mostly of small molecules on silicon and metals, lower against the gas than experiments do, and was off by 0.38 eV on average (76% of their mean size, or 3.7 decades in a rate at 250 °C), and rev-vdW-DF2 by 0.30 eV (59%). A second check judged r²SCAN+rVV10's mean errors by pass marks that we fixed beforehand. Its measurements are mostly of small molecules, and its desorptions mostly of weakly bound ones, near 200 K. The 55 free-energy barriers to desorption from metals were 22% off, mostly too high, which passes, but is no better than guessing one value for all (rev-vdW-DF2 was 30% off, mostly too low, and misses). Without Au and Ag r²SCAN+rVV10's error is 32%, which would miss. The 31 on bare oxides and graphite were 18% off, which passes (rev-vdW-DF2 was 29% off, and misses). The 20 prefactors of desorption were 1.5 decades off, mostly too high, which only just passes, but is no better than guessing one value for all. The 16 free-energy barriers to a first reaction on metals were 26% off, mostly too low, which misses (rev-vdW-DF2 was 26% off, mostly too low, and misses). The 14 free-energy barriers to a layer's decomposition on metals were 51% off, mostly too high, which misses, and is no better than guessing one value for all (rev-vdW-DF2 was 50% off, and misses). The worst was four times too high, in a perfect layer that left its fragments no free site, and 3 more layers gave no value. The 10 chances that a precursor reacts at a collision were 4.2 decades off, too high in 8, which misses, and is no better than guessing one value for all (rev-vdW-DF2 was 4.0 decades off, too high in 8, and misses). About half of those references are our estimates from the dose that saturates a face, whereas the calculation is for its best site. The 12 chances that H₂ or CH₄ reacts at a collision with a metal were 1.6 decades off, too high in 12, which passes (rev-vdW-DF2 was 1.0 decades off, too high in 10, and passes). The 43 full layers' densities were 27% off, which misses. On metals the outcome was right for 42 of 43 molecules that react on heating, and 18 of 27 that leave whole, which misses. Another 5 of its slowest cases hadn't ended. No rate was checked for a precursor of Mo, Ru or Hf, on a native oxide, or for any precursor on a layer.", "The layer is one packing in a small periodic cell, on an ideal slab, and a missing molecule repeats in every cell. A real layer has a range of gaps, and boundaries and dirt, and can spread aside to make room. A co-reactant can also change it, as by hydrolysing a silane's remaining ligands. So these numbers don't say whether a real film grows. No barrier in a layer has been checked against a measurement.", "Forty cases on layers were searched again, from another seed and with twice the effort. In r²SCAN+rVV10, 76 bound states moved by 0.06 eV on average (5% of the binding), and three were lower by 0.2 to 0.9 eV. 126 reactions' tops moved by 0.15 eV (13% of their mean distance from the gas's level): 12 were lower by 0.2 to 1.3 eV, and 14 higher by 0.2 to 1.0. So the fastest rate at 250 °C moved over a hundredfold on 17 of 75 faces. Both searches share their potentials and their rules for sites, and can miss the same path.", "Outside the rates, energies are electronic ones, extrapolated to no smearing, with no zero-point, thermal or entropy terms and no spin–orbit coupling. They hold for this slab and coverage, and the slab's size wasn't varied for this case.", "These are calculated steps on ideal slabs, and no forecast of whether or where a film grows, even where the methods agree. A rule that we built on such steps called 22 of 50 published cases of selective deposition rightly (44%), where always saying “no selectivity” gets 25."], "on_the_full_layer": {"the_layer_alone": {"room_above_the_roomiest_site_Å": 2.6, "work_function_eV": 3.06, "dipole_e_Å": 1.83}, "binding": {"value": {"quantity": "adsorption energy of the whole precursor, which is negative where it binds", "eV": {"r²SCAN+rVV10": -0.67, "optB88-vdW": -0.84, "rev-vdW-DF2": -0.57}, "agreement": "The slab's 3 methods with dispersion agree on the sign, and span 0.27 eV, or 40% of r²SCAN+rVV10's value."}, "held_by": "no bond or hydrogen bond, going by distances", "shortest_distances_Å": {"its O to an inhibitor's H": 2.57}, "height_of_its_Ru_above_the_undisturbed_layer's_highest_heavy_atom_Å": -0.2, "bader_charge_of_the_bound_molecule_e": -0.03, "notes_on_the_results": {"doubts": ["The whole precursor binds more strongly once it has entered between the inhibitors, which is listed as a reaction."]}}, "reactions": [{"sort": "scission of its Ru–CO bond", "equation": "Ru(tmm)(CO)₃ → Ru(tmm)(CO)₂* + CO*"}, {"sort": "scission of one of its C–H bonds", "equation": "Ru(tmm)(CO)₃ → C₇H₅O₃Ru* + H*, by C–H scission"}, {"sort": "the whole precursor's entry between the inhibitors, to bind there", "equation": "Ru(tmm)(CO)₃ → Ru(tmm)(CO)₃*, between the inhibitors"}], "not_searched": ["No attack on the inhibitor was searched, since none of the usual sorts suits it and this precursor."], "rates": {"celsius": [150, 250, 350], "gas_pressure_Pa": 10, "log10_collisions_with_a_site_per_second": [4.2, 4.2, 4.1], "the_whole_molecule": {"vibrations": "estimated", "entropy_of_adsorption_J_per_mol_K_at_250_C_and_1_bar": -184, "desorption": {"log10_prefactor_per_second_at_250_C": 17.6, "arrhenius_activation_energy_eV_at_250_C": {"r²SCAN+rVV10": 0.56, "optB88-vdW": 0.73}, "log10_rate_constant_per_second": {"r²SCAN+rVV10": [10.8, 12.2, 13.0], "rev-vdW-DF2": [12.1, "at once", "at once"], "optB88-vdW": [8.9, 10.5, 11.7], "spread": [3.2, null, null]}}, "log10_share_of_sites_taken_if_it_did_not_react": {"r²SCAN+rVV10": [-6.6, -8.0, -8.9], "rev-vdW-DF2": [-7.9, -9.0, -9.7], "optB88-vdW": [-4.6, -6.4, -7.5], "spread": [3.3, 2.6, 2.2]}}, "reactions": [{"equation": "Ru(tmm)(CO)₃ → Ru(tmm)(CO)₂* + CO*"}, {"equation": "Ru(tmm)(CO)₃ → C₇H₅O₃Ru* + H*, by C–H scission"}, {"equation": "Ru(tmm)(CO)₃ → Ru(tmm)(CO)₃*, between the inhibitors"}]}}, "on_the_layer_with_one_molecule_missing": {"the_layer_alone": {"room_above_the_roomiest_site_Å": 4.0, "work_function_eV": 3.41, "dipole_e_Å": 1.54}, "binding": {"value": {"quantity": "adsorption energy of the whole precursor, which is negative where it binds", "eV": {"r²SCAN+rVV10": -3.97, "optB88-vdW": -3.26, "rev-vdW-DF2": -3.32}, "agreement": "The slab's 3 methods with dispersion agree on the sign, and span 0.71 eV, or 18% of r²SCAN+rVV10's value."}, "held_by": "bonding of its C to the face's Ru and bonding of its Ru to the face's Ru", "shortest_distances_Å": {"its Ru to the face's Ru": 2.69, "its C to the face's Ru": 1.9}, "height_of_its_Ru_above_the_undisturbed_layer's_highest_heavy_atom_Å": -4.7, "bader_charge_of_the_bound_molecule_e": -1.13}, "reactions": [{"sort": "scission of its Ru–CO bond", "equation": "Ru(tmm)(CO)₃ → Ru(tmm)(CO)₂* + CO*", "outcome": "DFT converged a saddle, which in the learned potential leads from the whole precursor to the products. On the way in between the inhibitors, the potential found no hump that lay above both its own top of the reaction and a level 1.1 eV under the gas.", "values": [{"quantity": "energy of the saddle, from the layer and the gas apart", "eV": {"r²SCAN+rVV10": -3.8, "optB88-vdW": -3.11, "rev-vdW-DF2": -3.18}, "agreement": "The slab's 3 methods with dispersion agree on the sign, and span 0.69 eV, or 18% of r²SCAN+rVV10's value."}, {"quantity": "barrier, from the bound precursor to the saddle", "eV": {"r²SCAN+rVV10": 0.17, "optB88-vdW": 0.16, "rev-vdW-DF2": 0.13}, "agreement": "The slab's 3 methods with dispersion span 0.04 eV, or 24% of r²SCAN+rVV10's value."}, {"quantity": "that top less the same reaction's on the clean face, each from its own reactants apart, in its own cell and at its own best site, which needn't be the same one", "eV": {"r²SCAN+rVV10": 0.14, "optB88-vdW": 0.04, "rev-vdW-DF2": 0.15}, "agreement": "The slab's 3 methods with dispersion agree on the sign, and span 0.11 eV, or 79% of r²SCAN+rVV10's value."}, {"quantity": "reaction energy with all the products on the surface, from the layer and the gas apart", "eV": {"r²SCAN+rVV10": -3.82, "optB88-vdW": -3.14, "rev-vdW-DF2": -3.22}, "agreement": "The slab's 3 methods with dispersion agree on the sign, and span 0.68 eV, or 18% of r²SCAN+rVV10's value."}], "states": [{"state": "the reaction's top", "energy_eV": -3.8, "lengths_Å": {"Ru161–C176": 2.83, "Ru161–Ru86": 2.7, "C176–Ru86": 1.9}, "height_of_its_Ru_above_the_undisturbed_layer's_highest_heavy_atom_Å": -4.7, "bonded_neighbours_Å": {"Ru86": "C176 1.90, 10 Ru at 2.65 to 2.83", "Ru161": "C172 1.86, C174 2.01, C163 2.14, C162 2.21, C164 2.23, Ru87 2.66, Ru86 2.70, Ru91 2.71", "C176": "O177 1.19, Ru86 1.90, Ru81 2.28"}, "bader_charges_e": {"Ru86": 0.08, "Ru161": 0.63, "C176": 0.67}, "work_function_eV": 3.75, "dipole_e_Å": 1.22}, {"state": "the products on the surface", "energy_eV": -3.82, "lengths_Å": {"Ru161–C176": 3.02, "Ru161–Ru86": 2.67, "C176–Ru86": 1.98}, "height_of_its_Ru_above_the_undisturbed_layer's_highest_heavy_atom_Å": -4.7, "bonded_neighbours_Å": {"Ru86": "C176 1.98, 10 Ru at 2.64 to 2.84", "Ru161": "C172 1.86, C174 2.00, C163 2.14, C164 2.23, C162 2.23, Ru87 2.65, Ru86 2.67, Ru91 2.70", "C176": "O177 1.20, Ru86 1.98, Ru81 2.10, Ru90 2.45"}, "bader_charges_e": {"Ru86": 0.06, "Ru161": 0.61, "C176": 0.62}, "work_function_eV": 3.78, "dipole_e_Å": 1.2}], "positions_Å": {"the reaction's top": "Ru81 10.80 3.11 12.31; Ru83 5.39 3.09 12.29; Ru86 9.46 5.42 12.43; Ru87 6.63 5.38 12.37; Ru88 4.02 5.45 12.32; Ru91 8.09 7.80 12.48; Ru161 7.95 6.08 14.57; C162 6.12 6.26 15.80; C163 6.22 4.98 15.19; C164 7.34 4.18 15.57; C165 5.39 4.61 14.02; H166 5.33 6.92 15.43; H167 6.38 6.39 16.84; H168 7.52 3.26 15.01; H169 7.67 4.18 16.60; H170 5.21 3.48 14.15; H171 4.35 5.06 14.21; C172 9.01 6.27 16.09; O173 9.59 6.38 17.08; C174 7.99 8.08 14.47; O175 7.97 8.92 15.31; C176 10.30 4.63 13.94; O177 10.64 4.33 15.03"}}], "not_searched": ["No further reaction was searched, since in the learned potential the precursor reacts freely with the face itself."], "note_on_the_rates": "The bound precursor hardly leaves at these temperatures, so its metal is taken up however slowly it then reacts.", "rates": {"celsius": [150, 250, 350], "gas_pressure_Pa": 10, "log10_collisions_with_a_site_per_second": [4.2, 4.2, 4.1], "the_whole_molecule": {"vibrations": "estimated", "entropy_of_adsorption_J_per_mol_K_at_250_C_and_1_bar": -224, "desorption": {"log10_prefactor_per_second_at_250_C": 19.7, "arrhenius_activation_energy_eV_at_250_C": {"r²SCAN+rVV10": 3.94, "rev-vdW-DF2": 3.29, "optB88-vdW": 3.24}, "log10_rate_constant_per_second": {"r²SCAN+rVV10": [-27.3, -18.3, -12.2], "rev-vdW-DF2": [-19.6, -12.1, -7.0], "optB88-vdW": [-18.9, -11.5, -6.6], "spread": [8.4, 6.8, 5.6]}}, "log10_share_of_sites_taken_if_it_did_not_react": {"r²SCAN+rVV10": [0.0, 0.0, 0.0], "rev-vdW-DF2": [0.0, 0.0, 0.0], "optB88-vdW": [0.0, 0.0, 0.0], "spread": [0.0, 0.0, 0.0]}}, "reactions": [{"equation": "Ru(tmm)(CO)₃ → Ru(tmm)(CO)₂* + CO*", "note": "By r²SCAN+rVV10 at 150 °C its product mostly falls back, so its rate rests on the assumed further step, and would be higher if that is quicker, as when its parts move apart on the metal or one of them desorbs.", "vibrations": "estimated", "over_its_transition_state_from_the_bound_molecule": {"log10_prefactor_per_second_at_250_C": 12.7, "arrhenius_activation_energy_eV_at_250_C": {"r²SCAN+rVV10": 0.15, "rev-vdW-DF2": 0.12, "optB88-vdW": 0.14}, "log10_rate_constant_per_second": {"r²SCAN+rVV10": [10.9, 11.3, 11.5], "rev-vdW-DF2": [11.3, 11.6, 11.8], "optB88-vdW": [11.0, 11.3, 11.6], "spread": [0.4, 0.3, 0.3]}}, "log10_reverse_rate_constant_per_second": {"r²SCAN+rVV10": [12.8, 12.8, 12.8], "rev-vdW-DF2": [12.5, 12.5, 12.6], "optB88-vdW": [12.5, 12.6, 12.6], "spread": [0.3, 0.3, 0.2]}, "log10_rate_of_first_reaching_its_product_per_site_per_second": {"r²SCAN+rVV10": [4.2, 4.2, 4.1], "rev-vdW-DF2": [4.2, 4.2, 4.1], "optB88-vdW": [4.2, 4.2, 4.1], "spread": [0.0, 0.0, 0.0]}, "log10_rate_per_site_per_second": {"r²SCAN+rVV10": [-1.8, -1.5, -1.3], "rev-vdW-DF2": [-1.2, -0.9, -0.8], "optB88-vdW": [-1.5, -1.2, -1.0], "spread": [0.6, 0.6, 0.5]}}]}}, "run_times": ["annealing of the layer with the learned potential PET-MAD and D3(BJ), 2 runs (160 to 190 atoms): 966 to 1,279 s each on 16 vCPUs (AMD EPYC, Intel Xeon).", "search for the precursor's poses on the layer with the learned potential PET-MAD and D3(BJ), 2 runs (177 to 207 atoms): 1,004 to 1,081 s each on 16 vCPUs (Intel Xeon).", "search for the precursor's reaction in the layer with the learned potential PET-MAD and D3(BJ), 3 runs (177 to 207 atoms): 3,316 to 5,430 s each on 16 vCPUs (AMD EPYC, Intel Xeon).", "r²SCAN+rVV10 relaxation of a molecule in the DFT code, with the learned potential PET-MAD choosing the steps (17 atoms): 42 s on 8 vCPUs (AMD EPYC).", "r²SCAN+rVV10 single point of a molecule in the DFT code, with a search for lower electronic states (17 atoms): 45 s on 8 vCPUs (AMD EPYC).", "r²SCAN+rVV10 relaxation, with the learned potential PET-MAD choosing the steps, 22 runs (160 to 207 atoms): 124 to 2,171 s each on 16 vCPUs (AMD EPYC, Intel Xeon).", "anneals by molecular dynamics, and relaxations with a learned potential, and not DFT, 8 runs (177 to 207 atoms): 155 to 211 s each on one shared H100.", "r²SCAN+rVV10 single point, with a search for lower electronic states, 15 runs (160 to 207 atoms): 1,788 to 9,276 s each on 16 vCPUs (AMD EPYC, Intel Xeon).", "r²SCAN+rVV10 held relaxation, with the learned potential PET-MAD choosing the steps (207 atoms): 977 s on 16 vCPUs (Intel Xeon).", "r²SCAN+rVV10 search for a saddle in the DFT code, with the learned potential PET-MAD choosing the steps, 9 runs (177 to 207 atoms): 530 to 3,980 s each on 16 vCPUs (AMD EPYC, Intel Xeon).", "rev-vdW-DF2 single point, with a search for lower electronic states, 13 runs (160 to 207 atoms): 711 to 2,479 s each on 16 vCPUs (AMD EPYC, Intel Xeon).", "optB88-vdW single point, with a search for lower electronic states, 13 runs (160 to 207 atoms): 957 to 3,092 s each on 16 vCPUs (AMD EPYC, Intel Xeon).", "rev-vdW-DF2 single point of a molecule in the DFT code, with a search for lower electronic states (17 atoms): 36 s on 8 vCPUs (AMD EPYC).", "optB88-vdW single point of a molecule in the DFT code, with a search for lower electronic states (17 atoms): 38 s on 8 vCPUs (AMD EPYC).", "search for the precursor's poses on the undisturbed layer with the learned potential PET-MAD and D3(BJ) (207 atoms): 345 s on 16 vCPUs (Intel Xeon)."]}